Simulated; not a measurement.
{"formula": "Sc5VRu6", "space_group": "Cmmm", "property": "electric field gradients and quadrupole couplings", "method": {"name": "r²SCAN", "program": "dft", "known_error": "In our tests on 74 crystals, 83 quadrupole couplings of various elements lay typically 10% from the measured ones, and within 25% four times in five, though small ones can be far off."}, "notes": ["The gradients are for atoms at rest. Vzz is the tensor's principal value of largest size. A coupling is the size of eQVzz/h, for the isotope's tabulated quadrupole moment Q (Stone, IAEA, INDC(NDS)-0833, 2021). A site's number counts its element's sites in the structure's order."], "caution": "Some of these results are doubtful; see the notes after them.", "structure": {"cell": {"a": 4.462, "b": 13.374, "c": 6.323}, "sites": [["Sc", "2a", 0, 0, 0], ["Sc", "4i", 0, 0.3336, 0], ["Sc", "4j", 0, 0.3336, 0.5], ["V", "2d", 0, 0, 0.5], ["Ru", "4l", 0, 0.5, 0.2652], ["Ru", "8n", 0, 0.1597, 0.2579]], "relaxed_in": "r²SCAN", "starting_structure": "a calculated one from the Alexandria database"}, "values": {"sites": {"Sc1": {"Vzz_1e21_V_per_m2": -1.05, "asymmetry": 0.58, "isotope": "45Sc", "quadrupole_coupling_size_MHz": 5.56, "highest_NQR_line_MHz": 1.15}, "Sc2": {"Vzz_1e21_V_per_m2": -0.33, "asymmetry": 0.41, "isotope": "45Sc", "quadrupole_coupling_size_MHz": 1.76, "highest_NQR_line_MHz": 0.372}, "Sc3": {"Vzz_1e21_V_per_m2": 0.43, "asymmetry": 0.35, "isotope": "45Sc", "quadrupole_coupling_size_MHz": 2.3, "highest_NQR_line_MHz": 0.487}, "V": {"Vzz_1e21_V_per_m2": 0.54, "asymmetry": 0.69, "Vzz_axis": "along a", "isotope": "51V", "quadrupole_coupling_size_MHz": 0.682, "highest_NQR_line_MHz": 0.139}, "Ru1": {"Vzz_1e21_V_per_m2": -1.98, "asymmetry": 0.03, "isotope": "101Ru", "quadrupole_coupling_size_MHz": 22.0, "highest_NQR_line_MHz": 6.6}, "Ru2": {"Vzz_1e21_V_per_m2": -1.01, "asymmetry": 0.15, "isotope": "101Ru", "quadrupole_coupling_size_MHz": 11.2, "highest_NQR_line_MHz": 3.34}}}, "ground_state": {"method": "r²SCAN", "program": "dft", "energy_above_hull_meV_per_atom": 2, "magnetic_order": "none"}, "notes_on_the_results": {"notes": ["At V, a coarser mesh of k-points changes the gradient by 11%.", "By Löwdin's projections, V's d orbitals hold 3.73 electrons, and dxy + dx²−y² − (dxz + dyz)/2 − dz² is +0.04, with z along the axis of Vzz. These counts move charge from anions to cations, so they compare only between sites with like neighbours, and to about 0.03 electron. A positive imbalance makes Vzz more positive, but uneven p orbitals, which aren't counted, often outweigh it.", "At Sc1, Sc2, Sc3, Ru1 and Ru2, a coarser mesh of k-points may change the gradient by up to a quarter, or by 0.04 × 10²¹ V/m² where it is small."]}, "run_times": {"this_property": ["r²SCAN single point with electric field gradients, 2 runs (12 atoms): 13 s (480 k-points) and 19 s (960 k-points) on 16 vCPUs (AMD EPYC).", "r²SCAN single point (12 atoms, 480 k-points): 14 s on 16 vCPUs (AMD EPYC).", "Together these used 12 vCPU-minutes."]}}